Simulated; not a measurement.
{"formula": "FeNbTe2", "space_group": "Pmna", "property": "band gap", "method": {"name": "HSE06, without phonons or spin–orbit coupling", "program": "dft", "known_error": "In our tests HSE06 left no gap in two magnets that are measured to have one of about 1 eV or more."}, "notes": ["The calculation keeps the crystal's symmetry, so it could miss a gap that needs orbitals or charges to order, or atoms to pair.", "Spin–orbit coupling, which is left out, can open a gap in a partly filled 4d or 5d shell.", "The remaining notes are on the crystal's structure and ground state.", "A measured crystal that otherwise matches it is reported with a distortion to a lower symmetry, which the calculated one lacks.", "r²SCAN+rVV10 can give a metal moments that are too large, or that the real one lacks, and can choose the wrong order.", "r²SCAN puts the magnetic metals Cr, Fe and Co too low in energy beside many of their compounds, so this crystal's energy above the hull may be too high."], "caution": "The crystal's structure or ground state is in some doubt; see the notes after the results.", "structure": {"cell": {"a": 8.044, "b": 7.4, "c": 6.338}, "sites": [["Fe", "4h", 0, 0.1149, 0.1346], ["Nb", "4e", 0.2968, 0, 0], ["Te", "4g", 0.25, 0.3163, 0.25], ["Te", "4h", 0, 0.2262, 0.7428]], "relaxed_in": "r²SCAN+rVV10", "starting_structure": "a calculated one from the Materials Project"}, "values": {"band_gap_eV": 0.0}, "ground_state": {"method": "r²SCAN+rVV10", "program": "dft", "energy_above_hull_meV_per_atom": 63, "band_gap_eV": 0.0, "band_gap_with_spin_orbit_eV": 0.0, "magnetic_order": "ferrimagnetic", "kind_of_order_is_decided_in_this_method": false}, "notes_on_the_results": {"notes": ["Neither spin has a gap at the Fermi level in HSE06.", "The remaining notes are on the crystal's structure and ground state.", "Another structure of this formula, a measured one (COD 7132970) in space group P2_1/c, lies 13 meV per atom below the crystal.", "The magnetic order is undecided, since the lowest states are too close to rank with confidence."]}, "run_times": {"this_property": ["HSE06 single point with band energies, 2 runs (16 atoms, 54 k-points, bands at 15 k-points, spin-polarised): 11 to 13 min each on 32 vCPUs (AMD EPYC).", "PBEsol+U single point, 4 runs (16 atoms, 8 k-points, spin-polarised): 13 to 18 s each on 4 vCPUs (AMD EPYC), summing to 62 s.", "PBEsol+U search for the lowest filling of the orbitals (16 atoms, 8 k-points, spin-polarised, light settings): 7.8 min on 4 vCPUs (AMD EPYC).", "Together these used 13 vCPU-hours."]}}